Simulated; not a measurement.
{"step": "Si3H8* → SiH3SiHSiH3* + H*", "face": "tetragonal MoSi₂(110)", "about": "Part of a network of reactions for the thermal atomic layer deposition of MoSi2 on itself. The slab was cut from the crystal at rev-vdW-DF2's lattice (a = 3.215, c = 7.867 Å), and is 6.8 Å thick, with its lowest 50% of atoms held and Mo and Si outermost. In rev-vdW-DF2 its surface energy is 8% above that of the lowest face that was tried, (112), at chemical potentials midway between those of the film's equilibria with its two neighbouring solids. In rev-vdW-DF2's tests of this slab with Cl, CO and an adatom, a finer k-mesh than the energies' moved an energy of adsorption by up to 0.005 eV (0.2%), a wider cell (where the site was the same) by 0.007 eV (0.3%), and more held layers by 0.04 eV (2.1%), where the percentages are of those energies' mean size. The film is taken to be this form of the crystal, though it may grow in another, or be amorphous.", "method": "Plane-wave PAW DFT in our DFT code. rev-vdW-DF2 made the structures and vibrations, from starts that learned potentials proposed, and r²SCAN+rVV10, optB88-vdW and RPBE are single points on those structures. optB88-vdW is close kin to rev-vdW-DF2, so their agreement shows little, and RPBE has no dispersion, so it binds large fragments too weakly. A star marks what is adsorbed. Each fragment is alone in its cell on a clean face, where a film that grows is crowded and rough. Energies are electronic, with no zero-point energy unless they say so. The slab is Mo28Si56, with its lowest 42 atoms held, in a cell of 1.25 nm² by 22.5 Å, with a dipole correction. Its k-mesh is 2×2 shifted for structures and 3×3 for energies, which are extrapolated from a Gaussian smearing of 0.2 eV. Each energy had a search for lower electronic states. rev-vdW-DF2's also tested for a magnet, and the other methods have spin only where it found one. Wavenumbers are with the slab held still, so by the reduced mass the stretch of a bond to one of its atoms is too low, by up to about half where that atom is much the lighter. Reactants and products are each at their lowest found, and apart, from runs that aren't among those timed here. For a metal complex that any cycle doses, a whole silane, H2, O2, O3 and N2O, that is only among the forms in which it lands from the gas. Free molecules and solids were relaxed in rev-vdW-DF2 too, in cells and meshes of their own, and each method has one cutoff for them and the slab. Atoms count as bonded within 1.22 times the sum of their covalent radii plus 0.1 Å, and hollows of different stacking aren't told apart.", "search": "The learned potential PET-MAD began 18 scans and 40 guesses with the bonds half made, and refined the lowest, which it also tried at 24 other places. Another learned potential climbed from 32 copies of the lowest tops. DFT tried 3 of the lowest paths, and a lower one may exist. Moves between sites and conformers are taken to be faster than the step. One calculator jumped between all these structures, which is the likely cause of any warning on its trajectory's energy.", "known_errors": ["Against 15 barriers of small molecules on Ru, Rh, Ir and NiAl, derived from measurements (three are those of functionals that match molecular beams, one of them RPBE), the mean absolute error was 0.41 eV (46% of the mean size) in rev-vdW-DF2, 0.50 (55%) in r²SCAN+rVV10, 0.35 (39%) in optB88-vdW and 0.16 (18%) in RPBE. On average rev-vdW-DF2 put the 7 from the gas 0.56 eV (77%) too low, the 5 splittings on the surface 0.29 eV (31%) too low and the 3 recombinations 0.28 eV (22%) too high. In rev-vdW-DF2, 29 differences between them of over 0.2 eV (0.87 on average) were 58% off, and 86% had the right sign. So rev-vdW-DF2 missed our pass mark (0.2 eV and 25%, with differences under 50% off and 85% right in sign). RPBE met it. Trends between faces are barely tested. No measured case had a halogen, a precursor or a large ligand, or was on Mo or a silicide.", "A random 162 steps were searched again on PET-MAD alone, about three times as hard and from another seed. In rev-vdW-DF2 its top was over 0.1 eV lower (about 14% of a typical barrier) in 24, and that much higher in 11. Only 10 of the lower ones were converged saddles that lead to the products, and those were at most 0.5 eV lower.", "As a test of the program alone, VASP made r²SCAN+rVV10 single points on the same structures for 1099 steps of smaller fragments without spin. Its barriers differed from our DFT code's by a mean 0.004 eV (0.6% of their mean size), and by at most 0.03."], "outcome": "The top is a saddle that was converged on DFT's forces, with a negative curvature along its mode. DFT relaxations from its two sides gave the structures before and after it. Those could stop at 0.05 eV/Å, so either may be a shelf and no true minimum.", "top_above_the_reactants_eV": {"rev-vdW-DF2": 0.26, "r²SCAN+rVV10": 0.23, "optB88-vdW": 0.26, "RPBE": 0.31, "range": "0.08 eV, 30% of their mean size (0.03 eV without RPBE)"}, "top_above_the_free_molecule_eV": {"rev-vdW-DF2": -2.98, "r²SCAN+rVV10": -3.19, "optB88-vdW": -2.57, "RPBE": -1.5, "range": "1.69 eV, 66% of their mean size (0.62 eV without RPBE)", "signs": "agree"}, "reaction_energy_eV": {"rev-vdW-DF2": -0.13, "r²SCAN+rVV10": -0.11, "optB88-vdW": -0.14, "RPBE": -0.06, "range": "0.08 eV, 73% of their mean size (0.03 eV without RPBE)", "signs": "agree"}, "rates": {"about": "By transition-state theory, at kT/h over the highest in free energy of the top and the two sides, with no tunnelling, diffusion or count of equivalent paths. Where two fragments meet, a constant is per site, and is to be multiplied by both coverages. The adsorbate's atoms vibrate harmonically on a rigid slab, with imaginary modes and those under 50 cm⁻¹ raised to that, which understates the entropy of what is loosely bound.", "°C": [200, 300, 400], "forward": {"rev-vdW-DF2_zero_point_change_to_the_top_eV": -0.03, "rev-vdW-DF2_prefactor_over_the_top_at_300_°C_per_s": "6.3e+12", "log10_rate_constant_per_s": {"rev-vdW-DF2": [10.3, 10.8, 11.1], "r²SCAN+rVV10": [10.7, 11.1, 11.3], "optB88-vdW": [10.3, 10.8, 11.1], "RPBE": [9.8, 10.3, 10.7], "range": [0.9, 0.8, 0.6], "range_without_RPBE": [0.4, 0.3, 0.2]}}, "backward": {"rev-vdW-DF2_zero_point_change_to_the_top_eV": 0.03, "rev-vdW-DF2_prefactor_over_the_top_at_300_°C_per_s": "3.0e+12", "log10_rate_constant_per_s": {"rev-vdW-DF2": [8.1, 8.9, 9.4], "r²SCAN+rVV10": [8.6, 9.3, 9.8], "optB88-vdW": [7.9, 8.7, 9.3], "RPBE": [8.2, 9.0, 9.5], "range": [0.7, 0.6, 0.5], "range_without_RPBE": [0.7, 0.6, 0.5]}}, "from_the_gas": {"about": "Of an ideal gas that is trapped at every collision, and then either leaves or takes this step, on 15 sites a nm².", "collisions_per_site_and_s_at_10_Pa": [8400.0, 7600.0, 7000.0], "log10_chance_per_collision": {"rev-vdW-DF2": [0.0, 0.0, 0.0], "r²SCAN+rVV10": [0.0, 0.0, 0.0], "optB88-vdW": [0.0, 0.0, 0.0], "RPBE": [0.0, 0.0, 0.0], "range": [0.0, 0.0, 0.0], "range_without_RPBE": [0.0, 0.0, 0.0]}}}, "in_rev-vdW-DF2": {"apart": {"Si3H8*": "Si to 1 Mo and 1 Si (×2); H to 1 Mo (×3); Si to 1 Mo and 2 Si", "H*": "H to 1 Mo", "SiH3SiHSiH3*": "Si to 1 Mo and 1 Si (×2); H to 1 Mo (×3); Si to 1 Mo and 2 Si"}, "along_the_path": {"before": {"eV_against_the_top_on_the_structures_mesh": -0.15, "parting_Si5–H7_Å": 1.74, "bonded": "Si to 1 Mo and 1 Si (×2); H to 1 Mo (×3); Si to 1 Mo and 2 Si"}, "top": {"eV_against_the_top_on_the_structures_mesh": 0.0, "parting_Si5–H7_Å": 2.6, "bonded": "Si to 1 Mo and 1 Si (×2); H to 1 Mo (×3); Si to 1 Mo and 2 Si"}, "after": {"eV_against_the_top_on_the_structures_mesh": 0.0, "parting_Si5–H7_Å": 2.78, "bonded": "Si to 1 Mo and 1 Si (×2); H to 1 Mo (×2); Si to 1 Mo and 2 Si; H to 1 Mo and 1 Si"}}, "at_the_top": {"bonds_to_the_slab_Å": {"Si1–Si(s)": [2.49], "Si1–Mo(s)": [2.5], "H3–Mo(s)": [1.84], "Si5–Si(s)": [2.39, 2.39], "Si5–Mo(s)": [2.47], "H7–Mo(s)": [1.77], "Si8–Si(s)": [2.48], "Si8–Mo(s)": [2.5], "H11–Mo(s)": [1.85]}, "own_bonds_Å": {"Si1–H2": 1.5, "Si1–H3": 1.72, "Si1–H4": 1.5, "Si1–Si5": 2.8, "Si5–H6": 1.5, "Si5–Si8": 2.9, "Si8–H9": 1.5, "Si8–H10": 1.5, "Si8–H11": 1.7}, "bader_charge_e": -0.74, "bader_charges_e": {"Si1": 1.62, "Si5": 0.5, "Si8": 1.64}, "work_function_eV": {"clean": 4.45, "with_it": 4.44}, "d_band_centre_of_the_bonded_atoms_when_clean_eV": -0.11, "largest_move_of_a_slab_atom_Å": 0.17, "wavenumbers_cm-1": "200i 119 122 159 172 209 246 279 288 335 396 401 428 457 470 474 557 616 626 660 667 886 892 1053 1111 1450 1476 1634 2071 2080 2093 2114 2119", "structure_Å": "Si1 0.00 0.00 2.15; H2 -0.15 -1.23 2.99; H3 -1.64 0.32 1.76; H4 0.35 1.16 3.03; Si5 2.49 -1.23 1.85; H6 2.58 -1.15 3.34; H7 2.50 -3.80 1.38; Si8 5.36 -1.01 2.16; H9 5.47 0.18 3.07; H10 5.00 -2.22 2.97; H11 6.98 -1.35 1.77; Si(s) 1.32 -0.18 0.05; Mo(s) -1.21 0.21 -0.03; Si(s) 4.03 -0.69 0.10; Mo(s) 2.24 -2.79 -0.05; Mo(s) 6.55 -1.24 -0.03"}}, "doubts": ["Some of these results are doubtful; see the notes after them."], "notes_on_the_results": {"doubts": ["On PET-MAD the molecule broke as it landed in 24 of 112 tries, so it probably also has a faster way to split than this one."]}, "run_times": ["a search for a fragment's poses with the learned potential PET-MAD (95 atoms): 1,350 s on 16 vCPUs (AMD EPYC).", "a search for a step's saddles with the learned potential PET-MAD (95 atoms): 684 s on 16 vCPUs (Intel Xeon).", "rev-vdW-DF2 search for a saddle and its ends in our DFT code, with the learned potential PET-MAD choosing the steps, 2 runs (95 atoms): 313 to 6,730 s each on 16 vCPUs (Intel Xeon).", "rev-vdW-DF2 relaxation of a slab in our DFT code (84 atoms): 23 s on 16 vCPUs (AMD EPYC).", "rev-vdW-DF2 single point on a slab in our DFT code, with a search for lower electronic states, 3 runs (84 to 95 atoms): 35 to 556 s each on 16 vCPUs (AMD EPYC, Intel Xeon).", "r²SCAN+rVV10 single point on a slab in our DFT code, with a search for lower electronic states, 2 runs (84 to 95 atoms): 119 to 251 s each on 16 vCPUs (AMD EPYC, Intel Xeon).", "optB88-vdW single point on a slab in our DFT code, with a search for lower electronic states, 2 runs (84 to 95 atoms): 41 to 63 s each on 16 vCPUs (AMD EPYC, Intel Xeon).", "RPBE single point on a slab in our DFT code, with a search for lower electronic states, 2 runs (84 to 95 atoms): 62 to 101 s each on 16 vCPUs (Intel Xeon).", "searches for saddles and their ends with a learned potential, and not DFT (95 atoms): 23 s on one shared H100.", "rev-vdW-DF2 force constants of an adsorbate by finite differences in our DFT code, 2 runs (95 atoms): 344 to 1,684 s each on 16 vCPUs (AMD EPYC, Intel Xeon)."]}